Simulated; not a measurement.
{"series": "Core levels after adsorption of SiMe3Cl on the close-packed faces of bare metals", "what_changes": "the metal", "about": "These values are gathered from the members' own records, and the series may have further members that aren't given here. A pair of members is compared in the methods that have both. The methods disagree on it if two put it in opposite orders, each by more than any stated margin, and it's otherwise too close to tell if one is within that margin. Signs are counted likewise. A percentage is null where the mean size is within the margin. Agreement between methods doesn't show that they're right.", "quantities": [{"quantity": "Si 2p3/2 binding energy from the Fermi level, in eV", "methods_and_checks": ["Plane-wave PAW DFT in VASP 6.6.1, as the difference of total energies with and without a core hole, corrected on a surface for the hole's periodic images. Each functional takes the same structure, which r²SCAN+rVV10 in our DFT code relaxed, mostly from a learned potential's proposal. Each element's binding energies are tied to one measured line, so the functionals' agreement on their size shows little, and it's their changes between members that test them. The runs have a frozen core, and on our test molecules r²SCAN's 2p shifts of Al, Si, P and S were on average 6 to 7% larger than all-electron PySCF's, by up to 0.6 eV, and some metals' were off by as large a share or more. A small shift whose initial- and final-state parts nearly cancel can be off by a larger one. A member with unlike atoms of an element gives the sort that its note names. Unless the quantity names an element, that atom can be of another element from one member to the next, as the one that binds comes first. Outside metals each face has its own zero, its vacuum level, so a change of binding energy between faces includes that of their potentials, and spectra wouldn't show it as it stands. Members can differ in their site and coverage, and their own records have the known errors."], "members": [{"member": "bare Co(0001)", "note": "2p3/2 of Si in SiMe3Cl, bonded to 3 C and Cl; its own record has a doubt; its sort is unchecked against measurements. With a hole in every cell the work function is under 2 eV, so the species probably draws too many electrons.", "r²SCAN": 101.25, "RPBE": 101.33, "PBEsol": 101.22}, {"member": "bare Cu(111)", "note": "2p3/2 of Si in SiMe3Cl, bonded to 3 C and Cl; its own record has a doubt; its sort is unchecked against measurements. With a hole in every cell the work function is under 2 eV, so the species probably draws too many electrons.", "r²SCAN": 101.48, "RPBE": 101.42, "PBEsol": 101.31}, {"member": "bare Mo(110)", "note": "2p3/2 of Si in SiMe3Cl, bonded to 3 C and Cl; its sort is unchecked against measurements", "r²SCAN": 101.57, "RPBE": 101.45, "PBEsol": 101.4}, {"member": "bare Ru(0001)", "note": "2p3/2 of Si in SiMe3Cl, bonded to 3 C and Cl; its sort is unchecked against measurements", "r²SCAN": 101.3, "RPBE": 101.2, "PBEsol": 101.11}, {"member": "bare Rh(111)", "note": "2p3/2 of Si in SiMe3Cl, bonded to 3 C and Cl; its sort is unchecked against measurements", "r²SCAN": 101.24, "RPBE": 101.12, "PBEsol": 101.01}, {"member": "bare Ta(110)", "note": "2p3/2 of Si in SiMe3Cl, bonded to 3 C and Cl; its own record has a doubt; its sort is unchecked against measurements", "r²SCAN": 101.28, "RPBE": 101.14, "PBEsol": 101.17}, {"member": "bare W(110)", "note": "2p3/2 of Si in SiMe3Cl, bonded to 3 C and Cl; its own record has a doubt; its sort is unchecked against measurements", "r²SCAN": 101.42, "RPBE": 101.34, "PBEsol": 101.29}, {"member": "bare Ir(111)", "note": "2p3/2 of Si in SiMe3Cl, bonded to 3 C and Cl; its sort is unchecked against measurements", "r²SCAN": 100.98, "RPBE": 100.93, "PBEsol": 100.84}, {"member": "bare Pt(111)", "note": "2p3/2 of Si in SiMe3Cl, bonded to 3 C and Cl; its sort is unchecked against measurements", "r²SCAN": 100.69, "RPBE": 100.68, "PBEsol": 100.57}], "agreement": {"margin": 0.1, "all methods": {"on_each_member's_sign": {"agree": 9, "disagree": 0}, "on_each_pair's_order": {"agree": 26, "disagree": 0, "too_close_to_tell": 10}}, "RPBE against r²SCAN": {"on_each_member's_sign": {"agree": 9, "disagree": 0}, "on_each_pair's_order": {"agree": 26, "disagree": 0, "too_close_to_tell": 10}, "mean_difference": -0.0667, "mean_absolute_difference_as_percent_of_the_mean_size": 0.1, "mean_absolute_difference_in_changes_between_members_as_percent_of_their_mean_size": 25.6}, "PBEsol against r²SCAN": {"on_each_member's_sign": {"agree": 9, "disagree": 0}, "on_each_pair's_order": {"agree": 26, "disagree": 0, "too_close_to_tell": 10}, "mean_difference": -0.143, "mean_absolute_difference_as_percent_of_the_mean_size": 0.1, "mean_absolute_difference_in_changes_between_members_as_percent_of_their_mean_size": 21.7}}}, {"quantity": "shift from free SiMe3Cl's Si bonded to 3 C and Cl, in eV", "methods_and_checks": ["Plane-wave PAW DFT in VASP 6.6.1, as the difference of total energies with and without a core hole, corrected on a surface for the hole's periodic images. Each functional takes the same structure, which r²SCAN+rVV10 in our DFT code relaxed, mostly from a learned potential's proposal. Each element's binding energies are tied to one measured line, so the functionals' agreement on their size shows little, and it's their changes between members that test them. The runs have a frozen core, and on our test molecules r²SCAN's 2p shifts of Al, Si, P and S were on average 6 to 7% larger than all-electron PySCF's, by up to 0.6 eV, and some metals' were off by as large a share or more. A small shift whose initial- and final-state parts nearly cancel can be off by a larger one. A member with unlike atoms of an element gives the sort that its note names. Unless the quantity names an element, that atom can be of another element from one member to the next, as the one that binds comes first. Outside metals each face has its own zero, its vacuum level, so a change of binding energy between faces includes that of their potentials, and spectra wouldn't show it as it stands. Members can differ in their site and coverage, and their own records have the known errors."], "members": [{"member": "bare Co(0001)", "note": "2p3/2 of Si in SiMe3Cl, bonded to 3 C and Cl; counted from free SiMe3Cl's Si bonded to 3 C and Cl; its own record has a doubt; its sort is unchecked against measurements. With a hole in every cell the work function is under 2 eV, so the species probably draws too many electrons.", "r²SCAN": -0.65, "RPBE": -0.7, "PBEsol": -0.57}, {"member": "bare Cu(111)", "note": "2p3/2 of Si in SiMe3Cl, bonded to 3 C and Cl; counted from free SiMe3Cl's Si bonded to 3 C and Cl; its own record has a doubt; its sort is unchecked against measurements. With a hole in every cell the work function is under 2 eV, so the species probably draws too many electrons.", "r²SCAN": -0.58, "RPBE": -0.78, "PBEsol": -0.66}, {"member": "bare Mo(110)", "note": "2p3/2 of Si in SiMe3Cl, bonded to 3 C and Cl; counted from free SiMe3Cl's Si bonded to 3 C and Cl; its sort is unchecked against measurements", "r²SCAN": -0.71, "RPBE": -0.91, "PBEsol": -0.76}, {"member": "bare Ru(0001)", "note": "2p3/2 of Si in SiMe3Cl, bonded to 3 C and Cl; counted from free SiMe3Cl's Si bonded to 3 C and Cl; its sort is unchecked against measurements", "r²SCAN": -0.56, "RPBE": -0.74, "PBEsol": -0.61}, {"member": "bare Rh(111)", "note": "2p3/2 of Si in SiMe3Cl, bonded to 3 C and Cl; counted from free SiMe3Cl's Si bonded to 3 C and Cl; its sort is unchecked against measurements", "r²SCAN": -0.54, "RPBE": -0.72, "PBEsol": -0.6}, {"member": "bare Ta(110)", "note": "2p3/2 of Si in SiMe3Cl, bonded to 3 C and Cl; counted from free SiMe3Cl's Si bonded to 3 C and Cl; its own record has a doubt; its sort is unchecked against measurements", "r²SCAN": -0.74, "RPBE": -1.01, "PBEsol": -0.84}, {"member": "bare W(110)", "note": "2p3/2 of Si in SiMe3Cl, bonded to 3 C and Cl; counted from free SiMe3Cl's Si bonded to 3 C and Cl; its own record has a doubt; its sort is unchecked against measurements", "r²SCAN": -0.58, "RPBE": -0.79, "PBEsol": -0.69}, {"member": "bare Ir(111)", "note": "2p3/2 of Si in SiMe3Cl, bonded to 3 C and Cl; counted from free SiMe3Cl's Si bonded to 3 C and Cl; its sort is unchecked against measurements", "r²SCAN": -0.37, "RPBE": -0.53, "PBEsol": -0.41}, {"member": "bare Pt(111)", "note": "2p3/2 of Si in SiMe3Cl, bonded to 3 C and Cl; counted from free SiMe3Cl's Si bonded to 3 C and Cl; its sort is unchecked against measurements", "r²SCAN": -0.44, "RPBE": -0.6, "PBEsol": -0.49}], "agreement": {"margin": 0.1, "all methods": {"on_each_member's_sign": {"agree": 9, "disagree": 0}, "on_each_pair's_order": {"agree": 18, "disagree": 0, "too_close_to_tell": 18}}, "RPBE against r²SCAN": {"on_each_member's_sign": {"agree": 9, "disagree": 0}, "on_each_pair's_order": {"agree": 20, "disagree": 0, "too_close_to_tell": 16}, "mean_difference": -0.179, "mean_absolute_difference_as_percent_of_the_mean_size": 31.1, "mean_absolute_difference_in_changes_between_members_as_percent_of_their_mean_size": 44.7}, "PBEsol against r²SCAN": {"on_each_member's_sign": {"agree": 9, "disagree": 0}, "on_each_pair's_order": {"agree": 18, "disagree": 0, "too_close_to_tell": 18}, "mean_difference": -0.0511, "mean_absolute_difference_as_percent_of_the_mean_size": 12.0, "mean_absolute_difference_in_changes_between_members_as_percent_of_their_mean_size": 39.9}}}, {"quantity": "Cl 2p3/2 binding energy from the Fermi level, in eV", "methods_and_checks": ["Plane-wave PAW DFT in VASP 6.6.1, as the difference of total energies with and without a core hole, corrected on a surface for the hole's periodic images. Each functional takes the same structure, which r²SCAN+rVV10 in our DFT code relaxed, mostly from a learned potential's proposal. Each element's binding energies are tied to one measured line, so the functionals' agreement on their size shows little, and it's their changes between members that test them. The runs have a frozen core, and on our test molecules r²SCAN's 2p shifts of Al, Si, P and S were on average 6 to 7% larger than all-electron PySCF's, by up to 0.6 eV, and some metals' were off by as large a share or more. A small shift whose initial- and final-state parts nearly cancel can be off by a larger one. A member with unlike atoms of an element gives the sort that its note names. Unless the quantity names an element, that atom can be of another element from one member to the next, as the one that binds comes first. Outside metals each face has its own zero, its vacuum level, so a change of binding energy between faces includes that of their potentials, and spectra wouldn't show it as it stands. Members can differ in their site and coverage, and their own records have the known errors."], "members": [{"member": "bare Co(0001)", "note": "2p3/2 of Cl in SiMe3Cl, bonded to Si, and to Co of the surface; its sort is unchecked against measurements", "r²SCAN": 199.61, "RPBE": 199.69, "PBEsol": 199.59}, {"member": "bare Cu(111)", "note": "2p3/2 of Cl in SiMe3Cl, bonded to Si, and to Cu of the surface; its own record has a doubt; its sort is unchecked against measurements. With a hole in every cell the work function is under 2 eV, so the species probably draws too many electrons.", "r²SCAN": 199.69, "RPBE": 199.69, "PBEsol": 199.58}, {"member": "bare Mo(110)", "note": "2p3/2 of Cl in SiMe3Cl, bonded to Si, and to Mo of the surface; its sort is unchecked against measurements", "r²SCAN": 200.1, "RPBE": 200.06, "PBEsol": 200.0}, {"member": "bare Ru(0001)", "note": "2p3/2 of Cl in SiMe3Cl, bonded to Si, and to Ru of the surface; its sort is unchecked against measurements", "r²SCAN": 199.77, "RPBE": 199.74, "PBEsol": 199.65}, {"member": "bare Rh(111)", "note": "2p3/2 of Cl in SiMe3Cl, bonded to Si, and to Rh of the surface; its sort is unchecked against measurements", "r²SCAN": 199.62, "RPBE": 199.58, "PBEsol": 199.48}, {"member": "bare Ta(110)", "note": "2p3/2 of Cl in SiMe3Cl, bonded to Si, and to 3 Ta of the surface; its sort is unchecked against measurements", "r²SCAN": 200.96, "RPBE": 200.89, "PBEsol": 200.88}, {"member": "bare W(110)", "note": "2p3/2 of Cl in SiMe3Cl, bonded to Si, and to W of the surface; its sort is unchecked against measurements", "r²SCAN": 199.94, "RPBE": 199.94, "PBEsol": 199.9}, {"member": "bare Ir(111)", "note": "2p3/2 of Cl in SiMe3Cl, bonded to Si, and to Ir of the surface; its sort is unchecked against measurements", "r²SCAN": 199.26, "RPBE": 199.28, "PBEsol": 199.21}, {"member": "bare Pt(111)", "note": "2p3/2 of Cl in SiMe3Cl, bonded to Si, and to Pt of the surface; its sort is unchecked against measurements", "r²SCAN": 198.89, "RPBE": 198.94, "PBEsol": 198.86}], "agreement": {"margin": 0.1, "all methods": {"on_each_member's_sign": {"agree": 9, "disagree": 0}, "on_each_pair's_order": {"agree": 30, "disagree": 0, "too_close_to_tell": 6}}, "RPBE against r²SCAN": {"on_each_member's_sign": {"agree": 9, "disagree": 0}, "on_each_pair's_order": {"agree": 31, "disagree": 0, "too_close_to_tell": 5}, "mean_difference": -0.00333, "mean_absolute_difference_as_percent_of_the_mean_size": 0.0, "mean_absolute_difference_in_changes_between_members_as_percent_of_their_mean_size": 8.8}, "PBEsol against r²SCAN": {"on_each_member's_sign": {"agree": 9, "disagree": 0}, "on_each_pair's_order": {"agree": 30, "disagree": 0, "too_close_to_tell": 6}, "mean_difference": -0.0767, "mean_absolute_difference_as_percent_of_the_mean_size": 0.0, "mean_absolute_difference_in_changes_between_members_as_percent_of_their_mean_size": 8.1}}}, {"quantity": "shift from free SiMe3Cl's Cl bonded to Si, in eV", "methods_and_checks": ["Plane-wave PAW DFT in VASP 6.6.1, as the difference of total energies with and without a core hole, corrected on a surface for the hole's periodic images. Each functional takes the same structure, which r²SCAN+rVV10 in our DFT code relaxed, mostly from a learned potential's proposal. Each element's binding energies are tied to one measured line, so the functionals' agreement on their size shows little, and it's their changes between members that test them. The runs have a frozen core, and on our test molecules r²SCAN's 2p shifts of Al, Si, P and S were on average 6 to 7% larger than all-electron PySCF's, by up to 0.6 eV, and some metals' were off by as large a share or more. A small shift whose initial- and final-state parts nearly cancel can be off by a larger one. A member with unlike atoms of an element gives the sort that its note names. Unless the quantity names an element, that atom can be of another element from one member to the next, as the one that binds comes first. Outside metals each face has its own zero, its vacuum level, so a change of binding energy between faces includes that of their potentials, and spectra wouldn't show it as it stands. Members can differ in their site and coverage, and their own records have the known errors."], "members": [{"member": "bare Co(0001)", "note": "2p3/2 of Cl in SiMe3Cl, bonded to Si, and to Co of the surface; counted from free SiMe3Cl's Cl bonded to Si; its sort is unchecked against measurements", "r²SCAN": -0.69, "RPBE": -0.79, "PBEsol": -0.63}, {"member": "bare Cu(111)", "note": "2p3/2 of Cl in SiMe3Cl, bonded to Si, and to Cu of the surface; counted from free SiMe3Cl's Cl bonded to Si; its own record has a doubt; its sort is unchecked against measurements. With a hole in every cell the work function is under 2 eV, so the species probably draws too many electrons.", "r²SCAN": -0.78, "RPBE": -0.95, "PBEsol": -0.82}, {"member": "bare Mo(110)", "note": "2p3/2 of Cl in SiMe3Cl, bonded to Si, and to Mo of the surface; counted from free SiMe3Cl's Cl bonded to Si; its sort is unchecked against measurements", "r²SCAN": -0.59, "RPBE": -0.76, "PBEsol": -0.59}, {"member": "bare Ru(0001)", "note": "2p3/2 of Cl in SiMe3Cl, bonded to Si, and to Ru of the surface; counted from free SiMe3Cl's Cl bonded to Si; its sort is unchecked against measurements", "r²SCAN": -0.5, "RPBE": -0.66, "PBEsol": -0.5}, {"member": "bare Rh(111)", "note": "2p3/2 of Cl in SiMe3Cl, bonded to Si, and to Rh of the surface; counted from free SiMe3Cl's Cl bonded to Si; its sort is unchecked against measurements", "r²SCAN": -0.56, "RPBE": -0.71, "PBEsol": -0.55}, {"member": "bare Ta(110)", "note": "2p3/2 of Cl in SiMe3Cl, bonded to Si, and to 3 Ta of the surface; counted from free SiMe3Cl's Cl bonded to Si; its sort is unchecked against measurements", "r²SCAN": 0.53, "RPBE": 0.29, "PBEsol": 0.44}, {"member": "bare W(110)", "note": "2p3/2 of Cl in SiMe3Cl, bonded to Si, and to W of the surface; counted from free SiMe3Cl's Cl bonded to Si; its sort is unchecked against measurements", "r²SCAN": -0.46, "RPBE": -0.63, "PBEsol": -0.51}, {"member": "bare Ir(111)", "note": "2p3/2 of Cl in SiMe3Cl, bonded to Si, and to Ir of the surface; counted from free SiMe3Cl's Cl bonded to Si; its sort is unchecked against measurements", "r²SCAN": -0.5, "RPBE": -0.63, "PBEsol": -0.47}, {"member": "bare Pt(111)", "note": "2p3/2 of Cl in SiMe3Cl, bonded to Si, and to Pt of the surface; counted from free SiMe3Cl's Cl bonded to Si; its sort is unchecked against measurements", "r²SCAN": -0.64, "RPBE": -0.79, "PBEsol": -0.63}], "agreement": {"margin": 0.1, "all methods": {"on_each_member's_sign": {"agree": 9, "disagree": 0}, "on_each_pair's_order": {"agree": 20, "disagree": 0, "too_close_to_tell": 16}}, "RPBE against r²SCAN": {"on_each_member's_sign": {"agree": 9, "disagree": 0}, "on_each_pair's_order": {"agree": 21, "disagree": 0, "too_close_to_tell": 15}, "mean_difference": -0.16, "mean_absolute_difference_as_percent_of_the_mean_size": 27.4, "mean_absolute_difference_in_changes_between_members_as_percent_of_their_mean_size": 11.7}, "PBEsol against r²SCAN": {"on_each_member's_sign": {"agree": 9, "disagree": 0}, "on_each_pair's_order": {"agree": 20, "disagree": 0, "too_close_to_tell": 16}, "mean_difference": -0.00778, "mean_absolute_difference_as_percent_of_the_mean_size": 5.5, "mean_absolute_difference_in_changes_between_members_as_percent_of_their_mean_size": 15.1}}}, {"quantity": "C 1s binding energy from the Fermi level, in eV", "methods_and_checks": ["Plane-wave PAW DFT in VASP 6.6.1, as the difference of total energies with and without a core hole, corrected on a surface for the hole's periodic images. Each functional takes the same structure, which r²SCAN+rVV10 in our DFT code relaxed, mostly from a learned potential's proposal. Each element's binding energies are tied to one measured line, so the functionals' agreement on their size shows little, and it's their changes between members that test them. The runs have a frozen core, and on our test molecules r²SCAN's 2p shifts of Al, Si, P and S were on average 6 to 7% larger than all-electron PySCF's, by up to 0.6 eV, and some metals' were off by as large a share or more. A small shift whose initial- and final-state parts nearly cancel can be off by a larger one. A member with unlike atoms of an element gives the sort that its note names. Unless the quantity names an element, that atom can be of another element from one member to the next, as the one that binds comes first. Outside metals each face has its own zero, its vacuum level, so a change of binding energy between faces includes that of their potentials, and spectra wouldn't show it as it stands. Members can differ in their site and coverage, and their own records have the known errors."], "members": [{"member": "bare Co(0001)", "note": "1s of C in SiMe3Cl, bonded to 3 H and Si; its own record has a doubt; its sort is unchecked against measurements. With a hole in every cell the work function is under 2 eV, so the species probably draws too many electrons.", "r²SCAN": 284.28, "RPBE": 284.43, "PBEsol": 284.3}, {"member": "bare Cu(111)", "note": "1s of C in SiMe3Cl, bonded to 3 H and Si; its own record has a doubt; its sort is unchecked against measurements. With a hole in every cell the work function is under 2 eV, so the species probably draws too many electrons.", "r²SCAN": 284.39, "RPBE": 284.45, "PBEsol": 284.32}, {"member": "bare Mo(110)", "note": "1s of C in SiMe3Cl, bonded to 3 H and Si; its sort is unchecked against measurements", "r²SCAN": 284.46, "RPBE": 284.47, "PBEsol": 284.4}, {"member": "bare Ru(0001)", "note": "1s of C in SiMe3Cl, bonded to 3 H and Si; its sort is unchecked against measurements", "r²SCAN": 284.23, "RPBE": 284.25, "PBEsol": 284.13}, {"member": "bare Rh(111)", "note": "1s of C in SiMe3Cl, bonded to 3 H and Si; its own record has a doubt; its sort is unchecked against measurements. With a hole in every cell the work function is under 2 eV, so the species probably draws too many electrons.", "r²SCAN": 284.08, "RPBE": 284.11, "PBEsol": 283.97}, {"member": "bare Ta(110)", "note": "1s of C in SiMe3Cl, bonded to 3 H and Si; its own record has a doubt; its sort is unchecked against measurements. With a hole in every cell the work function is under 2 eV, so the species probably draws too many electrons.", "r²SCAN": 285.09, "RPBE": 285.1, "PBEsol": 285.05}, {"member": "bare W(110)", "note": "1s of C in SiMe3Cl, bonded to 3 H and Si; its sort is unchecked against measurements", "r²SCAN": 284.38, "RPBE": 284.42, "PBEsol": 284.35}, {"member": "bare Ir(111)", "note": "1s of C in SiMe3Cl, bonded to 3 H and Si; its sort is unchecked against measurements", "r²SCAN": 283.89, "RPBE": 283.96, "PBEsol": 283.85}, {"member": "bare Pt(111)", "note": "1s of C in SiMe3Cl, bonded to 3 H and Si; its sort is unchecked against measurements", "r²SCAN": 283.53, "RPBE": 283.62, "PBEsol": 283.5}], "agreement": {"margin": 0.1, "all methods": {"on_each_member's_sign": {"agree": 9, "disagree": 0}, "on_each_pair's_order": {"agree": 29, "disagree": 0, "too_close_to_tell": 7}}, "RPBE against r²SCAN": {"on_each_member's_sign": {"agree": 9, "disagree": 0}, "on_each_pair's_order": {"agree": 29, "disagree": 0, "too_close_to_tell": 7}, "mean_difference": 0.0533, "mean_absolute_difference_as_percent_of_the_mean_size": 0.0, "mean_absolute_difference_in_changes_between_members_as_percent_of_their_mean_size": 10.7}, "PBEsol against r²SCAN": {"on_each_member's_sign": {"agree": 9, "disagree": 0}, "on_each_pair's_order": {"agree": 29, "disagree": 0, "too_close_to_tell": 7}, "mean_difference": -0.0511, "mean_absolute_difference_as_percent_of_the_mean_size": 0.0, "mean_absolute_difference_in_changes_between_members_as_percent_of_their_mean_size": 9.5}}}, {"quantity": "shift from free SiMe3Cl's C bonded to 3 H and Si, in eV", "methods_and_checks": ["Plane-wave PAW DFT in VASP 6.6.1, as the difference of total energies with and without a core hole, corrected on a surface for the hole's periodic images. Each functional takes the same structure, which r²SCAN+rVV10 in our DFT code relaxed, mostly from a learned potential's proposal. Each element's binding energies are tied to one measured line, so the functionals' agreement on their size shows little, and it's their changes between members that test them. The runs have a frozen core, and on our test molecules r²SCAN's 2p shifts of Al, Si, P and S were on average 6 to 7% larger than all-electron PySCF's, by up to 0.6 eV, and some metals' were off by as large a share or more. A small shift whose initial- and final-state parts nearly cancel can be off by a larger one. A member with unlike atoms of an element gives the sort that its note names. Unless the quantity names an element, that atom can be of another element from one member to the next, as the one that binds comes first. Outside metals each face has its own zero, its vacuum level, so a change of binding energy between faces includes that of their potentials, and spectra wouldn't show it as it stands. Members can differ in their site and coverage, and their own records have the known errors."], "members": [{"member": "bare Co(0001)", "note": "1s of C in SiMe3Cl, bonded to 3 H and Si; counted from free SiMe3Cl's C bonded to 3 H and Si; its own record has a doubt; its sort is unchecked against measurements. With a hole in every cell the work function is under 2 eV, so the species probably draws too many electrons.", "r²SCAN": -0.85, "RPBE": -0.9, "PBEsol": -0.79}, {"member": "bare Cu(111)", "note": "1s of C in SiMe3Cl, bonded to 3 H and Si; counted from free SiMe3Cl's C bonded to 3 H and Si; its own record has a doubt; its sort is unchecked against measurements. With a hole in every cell the work function is under 2 eV, so the species probably draws too many electrons.", "r²SCAN": -0.9, "RPBE": -1.05, "PBEsol": -0.95}, {"member": "bare Mo(110)", "note": "1s of C in SiMe3Cl, bonded to 3 H and Si; counted from free SiMe3Cl's C bonded to 3 H and Si; its sort is unchecked against measurements", "r²SCAN": -1.05, "RPBE": -1.19, "PBEsol": -1.06}, {"member": "bare Ru(0001)", "note": "1s of C in SiMe3Cl, bonded to 3 H and Si; counted from free SiMe3Cl's C bonded to 3 H and Si; its sort is unchecked against measurements", "r²SCAN": -0.87, "RPBE": -0.99, "PBEsol": -0.89}, {"member": "bare Rh(111)", "note": "1s of C in SiMe3Cl, bonded to 3 H and Si; counted from free SiMe3Cl's C bonded to 3 H and Si; its own record has a doubt; its sort is unchecked against measurements. With a hole in every cell the work function is under 2 eV, so the species probably draws too many electrons.", "r²SCAN": -0.93, "RPBE": -1.03, "PBEsol": -0.94}, {"member": "bare Ta(110)", "note": "1s of C in SiMe3Cl, bonded to 3 H and Si; counted from free SiMe3Cl's C bonded to 3 H and Si; its own record has a doubt; its sort is unchecked against measurements. With a hole in every cell the work function is under 2 eV, so the species probably draws too many electrons.", "r²SCAN": -0.17, "RPBE": -0.36, "PBEsol": -0.26}, {"member": "bare W(110)", "note": "1s of C in SiMe3Cl, bonded to 3 H and Si; counted from free SiMe3Cl's C bonded to 3 H and Si; its sort is unchecked against measurements", "r²SCAN": -0.85, "RPBE": -1.01, "PBEsol": -0.93}, {"member": "bare Ir(111)", "note": "1s of C in SiMe3Cl, bonded to 3 H and Si; counted from free SiMe3Cl's C bonded to 3 H and Si; its sort is unchecked against measurements", "r²SCAN": -0.7, "RPBE": -0.8, "PBEsol": -0.71}, {"member": "bare Pt(111)", "note": "1s of C in SiMe3Cl, bonded to 3 H and Si; counted from free SiMe3Cl's C bonded to 3 H and Si; its sort is unchecked against measurements", "r²SCAN": -0.83, "RPBE": -0.96, "PBEsol": -0.86}], "agreement": {"margin": 0.1, "all methods": {"on_each_member's_sign": {"agree": 9, "disagree": 0}, "on_each_pair's_order": {"agree": 20, "disagree": 0, "too_close_to_tell": 16}}, "RPBE against r²SCAN": {"on_each_member's_sign": {"agree": 9, "disagree": 0}, "on_each_pair's_order": {"agree": 20, "disagree": 0, "too_close_to_tell": 16}, "mean_difference": -0.127, "mean_absolute_difference_as_percent_of_the_mean_size": 15.9, "mean_absolute_difference_in_changes_between_members_as_percent_of_their_mean_size": 19.7}, "PBEsol against r²SCAN": {"on_each_member's_sign": {"agree": 9, "disagree": 0}, "on_each_pair's_order": {"agree": 20, "disagree": 0, "too_close_to_tell": 16}, "mean_difference": -0.0267, "mean_absolute_difference_as_percent_of_the_mean_size": 5.0, "mean_absolute_difference_in_changes_between_members_as_percent_of_their_mean_size": 20.8}}}, {"quantity": "shift from the substrate's own line, of a surface atom that the species has changed, in eV", "methods_and_checks": ["Plane-wave PAW DFT in VASP 6.6.1, as the difference of total energies with and without a core hole, corrected on a surface for the hole's periodic images. Each functional takes the same structure, which r²SCAN+rVV10 in our DFT code relaxed, mostly from a learned potential's proposal. Each element's binding energies are tied to one measured line, so the functionals' agreement on their size shows little, and it's their changes between members that test them. The runs have a frozen core, and on our test molecules r²SCAN's 2p shifts of Al, Si, P and S were on average 6 to 7% larger than all-electron PySCF's, by up to 0.6 eV, and some metals' were off by as large a share or more. A small shift whose initial- and final-state parts nearly cancel can be off by a larger one. A member with unlike atoms of an element gives the sort that its note names. Unless the quantity names an element, that atom can be of another element from one member to the next, as the one that binds comes first. Outside metals each face has its own zero, its vacuum level, so a change of binding energy between faces includes that of their potentials, and spectra wouldn't show it as it stands. Members can differ in their site and coverage, and their own records have the known errors."], "members": [{"member": "bare Co(0001)", "note": "2p3/2 of surface Co bonded to 9 Co, and to Cl of the species; its own record has a doubt; its sort is unchecked against measurements", "r²SCAN": -0.18, "RPBE": -0.19, "PBEsol": -0.19}, {"member": "bare Cu(111)", "note": "2p3/2 of surface Cu bonded to 9 Cu, and to Cl of the species; its sort is unchecked against measurements", "r²SCAN": -0.25, "RPBE": -0.27, "PBEsol": -0.27}, {"member": "bare Mo(110)", "note": "3d5/2 of surface Mo bonded to 10 Mo, and to Cl of the species; its sort is unchecked against measurements", "r²SCAN": -0.12, "RPBE": -0.15, "PBEsol": -0.13}, {"member": "bare Ru(0001)", "note": "3d5/2 of surface Ru bonded to 9 Ru, and to Cl of the species; its sort is unchecked against measurements", "r²SCAN": -0.28, "RPBE": -0.27, "PBEsol": -0.23}, {"member": "bare Rh(111)", "note": "3d5/2 of surface Rh bonded to 9 Rh, and to Cl of the species; its sort is unchecked against measurements", "r²SCAN": -0.3, "RPBE": -0.32, "PBEsol": -0.3}, {"member": "bare Ta(110)", "note": "4f7/2 of surface Ta bonded to 10 Ta, and to Cl of the species; its sort is unchecked against measurements", "r²SCAN": 0.47, "RPBE": 0.44, "PBEsol": 0.45}, {"member": "bare W(110)", "note": "4f7/2 of surface W bonded to 10 W, and to Cl of the species; its sort is unchecked against measurements", "r²SCAN": -0.11, "RPBE": -0.11, "PBEsol": -0.09}, {"member": "bare Ir(111)", "note": "4f7/2 of surface Ir bonded to 9 Ir, and to Cl of the species; its sort is unchecked against measurements", "r²SCAN": -0.3, "RPBE": -0.3, "PBEsol": -0.28}, {"member": "bare Pt(111)", "note": "4f7/2 of surface Pt bonded to 9 Pt, and to Cl of the species; its sort is unchecked against measurements", "r²SCAN": -0.2, "RPBE": -0.22, "PBEsol": -0.21}], "agreement": {"margin": 0.1, "all methods": {"on_each_member's_sign": {"agree": 8, "disagree": 0, "too_close_to_tell": 1}, "on_each_pair's_order": {"agree": 16, "disagree": 0, "too_close_to_tell": 20}}, "RPBE against r²SCAN": {"on_each_member's_sign": {"agree": 9, "disagree": 0}, "on_each_pair's_order": {"agree": 18, "disagree": 0, "too_close_to_tell": 18}, "mean_difference": -0.0133, "mean_absolute_difference_as_percent_of_the_mean_size": 6.3, "mean_absolute_difference_in_changes_between_members_as_percent_of_their_mean_size": 7.4}, "PBEsol against r²SCAN": {"on_each_member's_sign": {"agree": 8, "disagree": 0, "too_close_to_tell": 1}, "on_each_pair's_order": {"agree": 16, "disagree": 0, "too_close_to_tell": 20}, "mean_difference": 0.00222, "mean_absolute_difference_as_percent_of_the_mean_size": 7.2, "mean_absolute_difference_in_changes_between_members_as_percent_of_their_mean_size": 11.6}}}]}